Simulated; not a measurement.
{"kind": "a ferroelectric domain wall's energy and its barrier to moving", "material": "ZnSe", "phase": "wurtzite (P6₃mc), whose non-polar parent has flat hexagonal layers. That phase is assumed, and needn't be the stable one, nor switch in practice", "condition": "on its own relaxed lattice", "wall": "180° wall on (21-30), an IDB* with a kink every 2½ cells, whose step moves those kinks", "method": "Plane-wave PAW DFT at 0 K, with no applied field and no zero-point energy, in our DFT code, whose builds are named with the runs below. The main method is r²SCAN+rVV10, on whose forces the structures were relaxed. The periodic cell has 108 sites and two walls, and is 35 Å long. Its first two vectors are the single domain's, and its third was free. The two domains were joined at a plane and relaxed, from 3 starts. The learned potential PET-MAD then relaxed 15 shaken or shifted copies of one wall, and DFT tried 1 of the other forms that it found. The step is a climbing elastic band of 7 images, on which one wall moves by 1.30 Å to its next like place, everywhere at once. PET-MAD relaxed 4 starting paths, and DFT 2 of them, with steps that the potential proposed. All that was done again in r²SCAN and PBEsol, each from its own relaxed crystal. The values in LDA and HSE06 are single points on the main method's structures, stretched to each one's own lattice, which tend to agree better than separate relaxations would. Our DFT code's energies are on a 3×2×1 k-mesh through Γ, where the relaxations had it shifted, at a cutoff of 450 eV (300 in HSE06). Its search for lower electronic states was on for each of those points, which were closed shells, without spin. A real wall moves far more easily, by small nuclei and with the help of heat.", "numerical_checks": "In a few early wurtzites and PbTiO₃, VASP's wall energies and barriers on the same structures lay within 3% of these. In 19 walls a search three times as wide changed no energy by over 0.1%, and lowered no barrier by over 3.4 mJ/m² (7%). In short cells of 17 wurtzites and PbTiO₃ the RPA's wall energies lay 3 to 14% over r²SCAN's, and its barriers within 9%. In AgI, CuI and CuBr its energies were 25 to 290% higher, and its barriers up to 41%. In nine fluorites its energies lay within 3%, but for the Pbca wall's, which were about 10 mJ/m² (35 to 71%) lower, and its barriers were up to 54% higher. In longer cells GaN's values moved by under 1%, and the energy and barrier of PbTiO₃'s 90° wall by 1.5 and 11%.", "series": ["Domain walls in ZnSe, on its own relaxed lattice, changing the wall", "The 180° wall on (21-30), an IDB* with a kink every 2½ cells, whose step moves those kinks, in bulk ZnSe that is strained across its polar axis, changing the biaxial strain", "The 180° wall on (21-30), an IDB* with a kink every 2½ cells, whose step moves those kinks, in crystals of the wurtzite family on their own lattices, changing the crystal"], "lab_check": "No measured barrier or binding energy was found, nor any directly measured wall energy, so those are unchecked. The main method met five of six marks on walls' structure and gap, which were set beforehand. At GaN's (10-10) wall one domain's Ga layers lie 7.5 pm along c from the other's N layers, against a measured 8 ± 1 (7% less), and the wall expands by 4.7 pm, against 0 ± 4, which is the miss (1.7% of the planes' spacing; Labat et al., doi:10.1021/acsnano.5b03857). That plane is lower than (11-20), as is seen. The gap there is unchanged within 0.4%, where luminescence suggests a fall of 0.55% (arXiv:1607.04036). That met its mark only barely, so small changes of a gap shouldn't be trusted. In GaN with 31% Sc, the steps between facing columns are 2% larger for the metals, and 15% smaller for N, than those imaged in a film that its authors modelled at that share (arXiv:2312.08645).", "wall_energy_mJ_per_m2": {"r²SCAN+rVV10": 172.6, "r²SCAN": 155.2, "PBEsol": 154.9, "LDA": 177.5, "HSE06": 141.8}, "barrier_to_one_step_mJ_per_m2": {"r²SCAN+rVV10": 81.9, "r²SCAN": 80.7, "PBEsol": 84.4, "LDA": 90.9, "HSE06": 78.5}, "agreement": "The methods agree on the sign of the wall's energy, and span 20% of the largest value. The methods agree on the sign of the barrier, and span 14% of the largest value.", "frame": "The wall lies in the xy plane, with the domain A above it and B below, and a step moves it upwards, so that B grows. From the non-polar parent, A's cations are shifted against its anions towards +x, and B's towards −x, and at a 90° wall both towards +z as well. A row is a line of atoms along x.", "in_r²SCAN+rVV10": {"single_domain": {"lattice_Å": {"a": 3.981, "c": 6.546}, "change_of_polarisation_as_the_wall_passes_by_Berry_phases_µC_per_cm2": 116.6}, "expansion_across_the_wall_pm": 9, "offset_of_A's_cation_lattice_from_B's_along_x_and_y_pm": [115, 0], "rows_across_the_wall": {"columns": "element, height above the wall (Å), shift along x (Å) from the middle of its three anions in the basal plane and the two along c", "rows": ["Zn -8.3 -0.826", "Zn -7.4 -0.826", "Zn -7.0 -0.826", "Zn -6.1 -0.825", "Zn -5.6 -0.830", "Zn -4.8 -0.828", "Zn -4.3 -0.832", "Zn -3.5 -0.822", "Zn -3.0 -0.826", "Zn -2.2 -0.813", "Zn -1.7 -0.741", "Zn -0.9 -0.724", "Zn -0.4 -0.734", "Zn 0.4 0.734", "Zn 0.9 0.724", "Zn 1.7 0.740", "Zn 2.2 0.813", "Zn 3.0 0.826", "Zn 3.5 0.821", "Zn 4.3 0.832", "Zn 4.8 0.828", "Zn 5.6 0.830", "Zn 6.1 0.825", "Zn 7.0 0.827", "Zn 7.4 0.826", "Zn 8.3 0.826", "Zn 8.7 0.826"]}, "bonds_and_charges": {"about": "An ion's neighbours are the counter-ions within 1.27 times the mean of its three shortest bonds.", "in_a_domain": {"Zn": {"ions_by_number_of_neighbours": {"4": 2}, "shortest_mean_longest_bond_Å": [2.442, 2.444, 2.447], "least_and_most_Bader_charge": [0.84, 0.84]}, "Se": {"least_and_most_Bader_charge": [-0.84, -0.84]}}, "within_2.9_Å_of_the_wall": {"Zn": {"ions_by_number_of_neighbours": {"4": 8}, "shortest_mean_longest_bond_Å": [2.413, 2.442, 2.479], "least_and_most_Bader_charge": [0.84, 0.84]}, "Se": {"least_and_most_Bader_charge": [-0.85, -0.83]}}, "the_same_at_the_top_of_the_step": {"Zn": {"ions_by_number_of_neighbours": {"3": 1, "4": 8}, "shortest_mean_longest_bond_Å": [2.388, 2.437, 2.498], "least_and_most_Bader_charge": [0.84, 0.85]}, "Se": {"least_and_most_Bader_charge": [-0.91, -0.83]}}}, "step": {"wall's_area_in_the_cell_Å2": 69.0, "images'_energies_meV": [0, 81, 264, 351, 222, 351, 265, 81, 0], "share_of_the_step's_dipole_by_formal_charges": [0.0, 0.06, 0.17, 0.3, 0.5, 0.7, 0.83, 0.94, 1.0], "furthest_move": "Zn, by 1.18 Å", "order": "The cell's 2 moving rows go one after another.", "field_that_would_tilt_every_image_below_the_start_to_first_order_MV_per_cm": 24.0}}, "in_r²SCAN": {"lattice_Å": {"a": 4.0, "c": 6.573}, "change_of_polarisation_as_the_wall_passes_by_Berry_phases_µC_per_cm2": 115.3}, "in_PBEsol": {"lattice_Å": {"a": 3.976, "c": 6.534}, "change_of_polarisation_as_the_wall_passes_by_Berry_phases_µC_per_cm2": 116.8}, "band_edges": {"about": "On the k-mesh, with the potentials lined up in the middles of the domains.", "r²SCAN+rVV10": {"gap_of_a_single_domain_eV": 1.935, "gap_of_the_cell_with_walls_eV": 1.971, "shifts_of_its_valence_and_conduction_edges_eV": [-0.01, 0.03]}, "HSE06": {"gap_of_a_single_domain_eV": 2.378, "gap_of_the_cell_with_walls_eV": 2.418, "shifts_of_its_valence_and_conduction_edges_eV": [-0.01, 0.03]}}, "structure_in_r²SCAN+rVV10": {"about": "The atoms within 5.5 Å of the plane where the domains were joined, in Å.", "cell": [[6.546, 0.0, 0.0], [0.0, 10.533, 0.0], [0.0, 3.762, 35.374]], "atoms": ["Zn -0.584 6.785 -4.825", "Se 3.516 6.765 -4.826", "Zn 2.685 9.020 -4.396", "Se 0.240 9.037 -4.371", "Zn -0.580 3.029 -3.512", "Se 3.524 3.011 -3.540", "Zn 2.690 5.254 -3.087", "Se 0.249 5.280 -3.089", "Zn -0.577 9.801 -2.189", "Se 3.527 9.764 -2.226", "Zn 2.673 1.469 -1.876", "Se 0.214 1.522 -1.779", "Zn -0.589 6.090 -0.960", "Se 3.495 6.005 -0.920", "Zn 2.676 8.242 -0.537", "Se 0.218 8.306 -0.451", "Zn 0.583 2.291 0.541", "Se 3.041 2.227 0.456", "Zn 3.848 4.443 0.962", "Se -0.236 4.528 0.923", "Zn 0.586 9.064 1.880", "Se 3.045 9.011 1.784", "Zn 3.836 0.732 2.193", "Se -0.269 0.768 2.231", "Zn 0.569 5.279 3.090", "Se 3.010 5.254 3.092", "Zn 3.839 7.503 3.517", "Se -0.265 7.521 3.544", "Zn 0.574 1.513 4.401", "Se 3.019 1.495 4.376", "Zn 3.843 3.749 4.827", "Se -0.257 3.768 4.827"]}, "run_times": ["r²SCAN+rVV10 relaxation of the unit cell in our DFT code, with starts or steps proposed by the learned potential PET-MAD, and its Berry phases (4 atoms): 87 s on 8 vCPUs (Intel Xeon).", "r²SCAN+rVV10 relaxations and elastic bands of a clean wall in our DFT code, with starts or steps proposed by the learned potential PET-MAD (108 atoms): 3,083 s on 16 vCPUs (Intel Xeon 6975P-C).", "r²SCAN+rVV10 single points in our DFT code, with a search for lower electronic states (108 atoms): 333 s on 16 vCPUs (AMD EPYC 9755).", "LDA relaxation of the unit cell in our DFT code, with starts or steps proposed by the learned potential PET-MAD, and its Berry phases (4 atoms): 85 s on 8 vCPUs (Intel Xeon).", "LDA single points in our DFT code, with a search for lower electronic states (108 atoms): 199 s on 16 vCPUs (Intel Xeon).", "HSE06 relaxation of the unit cell in our DFT code, with starts or steps proposed by the learned potential PET-MAD (4 atoms): 32 s on 8 vCPUs (AMD EPYC).", "HSE06 single points in our DFT code, with a search for lower electronic states (108 atoms): 1,552 s on 16 vCPUs (AMD EPYC).", "r²SCAN relaxation of the unit cell in our DFT code, with starts or steps proposed by the learned potential PET-MAD, and its Berry phases (4 atoms): 35 s on 8 vCPUs (AMD EPYC).", "r²SCAN relaxations and elastic bands of a clean wall in our DFT code, with starts or steps proposed by the learned potential PET-MAD (108 atoms): 1,064 s on 16 vCPUs (AMD EPYC).", "r²SCAN single points in our DFT code, with a search for lower electronic states (108 atoms): 98 s on 16 vCPUs (AMD EPYC 9R45).", "PBEsol relaxation of the unit cell in our DFT code, with starts or steps proposed by the learned potential PET-MAD, and its Berry phases (4 atoms): 63 s on 8 vCPUs (Intel Xeon).", "PBEsol relaxations and elastic bands of a clean wall in our DFT code, with starts or steps proposed by the learned potential PET-MAD (108 atoms): 1,622 s on 16 vCPUs (AMD EPYC).", "PBEsol single points in our DFT code, with a search for lower electronic states (108 atoms): 152 s on 16 vCPUs (Intel Xeon 6975P-C)."]}